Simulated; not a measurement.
{"formula": "Ta3Nb2V", "space_group": "C2/m", "property": "relaxed structure and formation energy", "method": {"name": "r²SCAN", "program": "dft", "known_error": "On magnetic metals in our tests, it missed measured formation enthalpies by 0.08 eV per atom and volumes by 2% on average. Its competing phases and elements may have used any of our builds. Put on one zero, their energies agreed within 0.13 meV per atom in nine of ten, but about one magnetic run in fifty ended in another state."}, "notes": ["A learned potential took the relaxation's first steps, and DFT finished it. No distortion of lower symmetry was looked for, except any that an order of spins or orbitals brings, so the crystal may be unstable against one.", "The values with spin–orbit coupling rest on a further run, with no atom moved and the spins started along c. All the others leave it out.", "The hull is built from a list of measured and predicted phases of these elements, in the same method. Most of those were relaxed by a learned potential and then loosely by DFT, which in a few left the potential's cell as it was.", "In our tests the cohesive energies of 22 transition metals missed by 0.4 eV per atom on average, and a compound carries its elements' errors in proportion.", "The states at the Fermi level are averaged over about 0.1 eV.", "A label such as Ta1 counts that element's sites, in the structure's order.", "The formation energy is relative to bcc Ta, bcc Nb and bcc V.", "Our list of phases has no other structure of this formula, so none was compared.", "r²SCAN can give a metal moments that are too large, or that the real one lacks, and can choose the wrong order."], "values": {"formation_energy_eV_per_atom": 0.011, "energy_above_hull_meV_per_atom": 50, "cohesive_energy_eV_per_atom": 6.89, "band_gap_eV": 0.0, "states_at_fermi_level_per_eV_per_atom": 1.13, "unenhanced_sommerfeld_coefficient_mJ_per_K2_per_mol_of_atoms": 2.67, "density_g_per_cm3": 12.36, "volume_Å3_per_atom": 17.46, "magnetic_order": "antiferromagnetic", "kind_of_order_is_decided_in_this_method": true, "net_moment_μB_per_formula_unit": 0.0, "formation_energy_with_spin_orbit_eV_per_atom": 0.008, "band_gap_with_spin_orbit_eV": 0.0, "states_at_fermi_level_with_spin_orbit_per_eV_per_atom": 1.15, "dimensions_of_bonding": 3, "is_polar": false, "nearest_neighbours_Å": {"Nb–V": 2.78, "Ta–V": 2.78, "Ta–Ta": 2.83, "Ta–Nb": 2.84}, "neighbours": {"Ta1": "8 Ta (4 at 2.84 to 2.87 and 4 at 3.27 to 3.29 Å), 5 Nb (2 at 2.84, 2 at 2.89 and 1 at 3.26 Å) and 1 V at 3.23 Å", "Ta2": "3 V (2 at 2.79 and 1 at 3.31 Å), 8 Ta at 2.83 to 3.28 Å and 3 Nb (2 at 2.84 and 1 at 3.24 Å)", "Ta3": "2 V at 2.78 Å, 10 Ta at 2.84 to 3.31 Å and 2 Nb at 3.25 and 3.33 Å", "Nb1": "6 Ta (4 at 2.84, 1 at 3.26 and 1 at 3.33 Å), 7 Nb (4 at 2.84 to 2.85 and 3 at 3.28 to 3.34 Å) and 1 V at 3.26 Å", "Nb2": "4 V (2 at 2.78 and 2 at 2.81 Å), 6 Nb at 2.85 to 3.34 Å and 4 Ta (2 at 2.89, 1 at 3.24 and 1 at 3.25 Å)", "V": "6 Ta (4 at 2.78 to 2.79 and 2 at 3.23 to 3.31 Å), 5 Nb (2 at 2.78, 2 at 2.81 and 1 at 3.26 Å) and 3 V (2 at 3.28 and 1 at 3.30 Å)"}, "lowest_mixture_of_other_formulas": [{"formula": "Ta2Nb3", "space_group": "C2/m", "share_of_atoms": 0.556, "formation_energy_eV_per_atom": -0.005, "structure_is_by_analogy": true}, {"formula": "TaV2", "space_group": "P6_3/mmc", "share_of_atoms": 0.25, "formation_energy_eV_per_atom": -0.136, "structure_is_by_analogy": true}, {"formula": "Ta", "space_group": "P-42_1m", "share_of_atoms": 0.194, "formation_energy_eV_per_atom": -0.01, "lies_below_the_elements_reference": true, "structure_is_from": "the Materials Project"}], "energy_above_that_mixture_meV_per_atom": 50}, "structure": {"cell": {"a": 16.547, "b": 3.277, "c": 9.252, "beta": 123.35}, "sites": [["Ta", "4i", 0.0842, 0, 0.2085], ["Ta", "4i", 0.2539, 0, 0.1285], ["Ta", "4i", 0.4168, 0, 0.0468], ["Nb", "4i", 0.2483, 0, 0.6235], ["Nb", "4i", 0.4202, 0, 0.5392], ["V", "4i", 0.0824, 0, 0.7101]], "relaxed_in": "r²SCAN", "before_relaxation": {"source": "a calculated one from the Alexandria database", "space_group": "C2/m", "cell": {"a": 16.677, "b": 3.266, "c": 9.284, "beta": 123.72}, "sites": [["Ta", "4i", 0.0837, 0, 0.2062], ["Ta", "4i", 0.2558, 0, 0.1311], ["Ta", "4i", 0.4162, 0, 0.0498], ["Nb", "4i", 0.2479, 0, 0.6229], ["Nb", "4i", 0.4219, 0, 0.541], ["V", "4i", 0.0805, 0, 0.7072]]}}, "notes_on_the_results": {"notes": ["The TaV₂ in the mixture lies 15 meV per atom below a measured form, which is in space group Fd-3m (COD 1527465)."]}, "run_times": {"relaxation_and_ground_state": ["The learned potential PET-OMat, first guess at the structure, which DFT may not use (12 atoms): 10 s on 4 vCPUs (AMD EPYC).", "r²SCAN single point, 2 runs (12 atoms): 12 s (192 k-points, light settings) and 20 s (48 k-points, spin-polarised) on 4 vCPUs.", "r²SCAN single point, 15 runs (spin-polarised): from 12 s (12 atoms, 192 k-points, light settings) to 71 s (24 atoms, 216 k-points) on 16 vCPUs (AMD EPYC), summing to 7.1 min.", "r²SCAN relaxation, 3 runs (spin-polarised): from 33 s (12 atoms, 192 k-points, 7 steps) to 2.0 min (24 atoms, 216 k-points, 5 steps) on 16 vCPUs (AMD EPYC), summing to 3.6 min.", "r²SCAN single point with band energies (24 atoms, 216 k-points, bands at 294 k-points, spin-polarised): 2.5 min on 16 vCPUs (AMD EPYC).", "r²SCAN single point with density of states (24 atoms, 60 k-points, 480-point k-mesh for the density of states, spin-polarised): 93 s on 16 vCPUs (AMD EPYC).", "r²SCAN+SOC single point with density of states (24 atoms, 60 k-points, 480-point k-mesh for the density of states): 5.6 min on 16 vCPUs (AMD EPYC).", "Together these used 5.5 vCPU-hours."]}}